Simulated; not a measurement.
{"formula": "Hf2Ga2Al", "space_group": "C2/m", "property": "electric field gradients and quadrupole couplings", "method": {"name": "r²SCAN", "program": "dft", "known_error": "In our tests on 74 crystals, 83 quadrupole couplings of various elements lay typically 10% from the measured ones, and within 25% four times in five, though small ones can be far off."}, "notes": ["The gradients are for atoms at rest. Vzz is the tensor's principal value of largest size. A coupling is the size of eQVzz/h, for the isotope's tabulated quadrupole moment Q (Stone, IAEA, INDC(NDS)-0833, 2021). A site's number counts its element's sites in the structure's order.", "Spin–orbit coupling is left out, which can move the gradients at and beside Hf. In our tests it moved some heavy elements' by next to nothing, and Bi's in Bi₂Se₃ by over half."], "caution": "Some of these results are doubtful; see the notes after them.", "structure": {"cell": {"a": 10.269, "b": 3.933, "c": 9.745, "beta": 115.94}, "sites": [["Hf", "4i", 0.0132, 0, 0.1815], ["Hf", "4i", 0.1921, 0, 0.6093], ["Ga", "4i", 0.3642, 0, 0.9396], ["Ga", "4i", 0.4611, 0, 0.6031], ["Al", "4i", 0.2936, 0, 0.1693]], "relaxed_in": "r²SCAN", "starting_structure": "a calculated one from the Alexandria database"}, "values": {"sites": {"Hf1": {"Vzz_1e21_V_per_m2": -11.1, "asymmetry": 0.18, "isotope": "177Hf", "quadrupole_coupling_size_MHz": 907, "highest_NQR_line_MHz": 194}, "Hf2": {"Vzz_1e21_V_per_m2": -4.37, "asymmetry": 0.87, "isotope": "177Hf", "quadrupole_coupling_size_MHz": 356, "highest_NQR_line_MHz": 70.1}, "Ga1": {"Vzz_1e21_V_per_m2": 6.69, "asymmetry": 0.1, "isotope": "69Ga", "quadrupole_coupling_size_MHz": 27.7, "highest_NQR_line_MHz": 13.9}, "Ga2": {"Vzz_1e21_V_per_m2": -1.66, "asymmetry": 0.66, "isotope": "69Ga", "quadrupole_coupling_size_MHz": 6.85, "highest_NQR_line_MHz": 3.67}, "Al": {"Vzz_1e21_V_per_m2": 1.61, "asymmetry": 0.36, "Vzz_axis": "at 63° to its shortest bond (to Ga)", "isotope": "27Al", "quadrupole_coupling_size_MHz": 5.69, "highest_NQR_line_MHz": 1.67}}}, "ground_state": {"method": "r²SCAN", "program": "dft", "energy_above_hull_meV_per_atom": 32, "magnetic_order": "none"}, "notes_on_the_results": {"notes": ["By Löwdin's projections, Al's p orbital along the axis of Vzz holds 0.69 electrons, and the two across it 0.78 each on average. These counts move charge from anions to cations, so they compare only between sites with like neighbours, and to about 0.03 electron. In our tests an imbalance of under 0.2 electron followed the gradient poorly.", "At Hf1, Hf2, Ga1 and Ga2, a coarser mesh of k-points may change the gradient by up to a quarter, or by 0.04 × 10²¹ V/m² where it is small.", "Where the asymmetry is near 1, Vzz's sign and axis say little.", "The remaining notes are on the crystal's structure and ground state.", "The crystal lies 32 meV per atom above another structure of this formula, one from OQMD in space group Fdd2."]}, "run_times": {"this_property": ["r²SCAN single point with electric field gradients, 2 runs (10 atoms): 41 s (1,080 k-points) and 64 s (2,688 k-points) on 16 vCPUs (Intel Xeon).", "r²SCAN single point (10 atoms, 540 k-points): 26 s on 16 vCPUs (Intel Xeon).", "Together these used 35 vCPU-minutes."]}}